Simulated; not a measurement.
{"material": "amorphous Ga₀.₅Si₀.₅O₁.₀₇N₀.₄₆ on 4H-SiC", "family": "amorphous insulators on GaN and silicon carbide", "design": {"channel": "4H-SiC", "host": "Si", "guest": "Ga", "share": 0.5, "nitrogen": 0.3}, "what": "one periodic stack of amorphous Ga₀.₅Si₀.₅O₁.₀₇N₀.₄₆ and 4H-SiC(0001), with two interfaces", "formula": "Ga24C120H24N26O57Si144", "method": "Quenched from the melt with the learned potential PET-MAD, and partly relaxed in r²SCAN with the channel's inner planes held. The barriers use this stack's line-up, HSE06 edges for the channel, and dielectric-dependent PBE0 edges for the vibrating glass. The channel is two mirrored halves, whose backs are capped with hydrogen and face each other across a gap.", "check_against_measurements": {"summary": "Barriers for holes were compared with 18 photoemission values from three groups, mostly of simple oxides on GaN. A change of insulator within one group's values was 0.63 eV off, against 1.03 eV for predicting no change, but among the metal oxides alone it was hardly better than predicting no change. Barriers for electrons failed the same check (1.6 eV off, no better than no change), and oxynitrides, the interface's own dipole and the other properties are unchecked.", "properties": {"barrier for holes": {"bar": "missed, with an error in a change of 0.63 eV, where 0.5 was allowed and predicting no change gives 1.03", "least_change_taken_as_resolved": "0.65 eV"}}, "failed": {"barrier for electrons": "an error in a change of 1.63 eV, against a bar of 0.50 and 1.60 for predicting no change"}}, "known_limit": "Against 12 measured cases on GaN and SiC, ten of this method's conduction edges were within about 0.8 eV, as often high as low. MgO's was about 3 eV too low, and that of an oxide of Al and Ti 1.5 eV too high. So a change in the barrier for electrons between insulators was no better than predicting none.", "caveats": ["By our own rule, a cell is partly crystallised if its cations' strongest Bragg peak is over half a perfect crystal's. Glassy ones have 0.15 to 0.4 of it, and some lie between.", "The hybrid's gaps of these glasses can miss those of real films by about 2 eV either way. Silica's is 9.9 eV against a measured 8.9 (Afanas'ev and Stesmans, 2000), and MgO's barriers on GaN are 2.3 eV for holes and 0.1 for electrons, against a measured 1.2 and 2.8 (Supardan and colleagues, 2019)."], "against_photoemission": "This very pair wasn't compared. In the check's SiO₂ on 4H-SiC, the insulator's conduction edge over the channel's valence edge is 0.13 eV above one group's measured value, and the barrier for holes is 0.88 eV above one group's measured value. Nitrogen moves the valence edge, and this design may miss by another amount.", "quench_ps": 13.8, "partly_crystallised": false, "strongest_bragg_peak_of_the_cations": 0.22, "barriers_ev": {"electrons": 0.844, "holes": 1.312}, "r2scan_gap_at_one_k_point_ev": 0.036, "largest_force_left_ev_angstrom": 0.083, "structure_from_learned_potential": {"lattice_angstrom": [[9.228, 5.328, 0.0], [-9.228, 5.328, 0.0], [0.0, 0.0, 46.925]], "sites_fractional": [["Si", 0.0057, 0.5084, 0.5825], ["Si", 0.1725, 0.842, 0.585], ["Si", 0.0094, 0.0058, 0.5856], ["Si", 0.1685, 0.3451, 0.5853], ["Si", 0.3408, 0.6748, 0.5835], ["Si", 0.3354, 0.1858, 0.5835], ["Si", 0.5055, 0.5132, 0.5832], ["Si", 0.671, 0.8394, 0.5834], ["Si", 0.5033, 0.0073, 0.5835], ["Si", 0.6594, 0.3353, 0.5868], ["Si", 0.8381, 0.6741, 0.5841], ["Si", 0.8347, 0.1708, 0.5832], ["C", 0.173, 0.6745, 0.5704], ["C", 0.3368, 0.0128, 0.5717], ["C", 0.167, 0.1771, 0.5708], ["C", 0.335, 0.5059, 0.5702], ["C", 0.5044, 0.8411, 0.5701], ["C", 0.5038, 0.3448, 0.5701], ["C", 0.6722, 0.6748, 0.5699], ["C", 0.8386, 0.0046, 0.5715], ["C", 0.669, 0.1746, 0.5709], ["C", 0.8329, 0.5015, 0.5722], ["C", 0.0045, 0.8383, 0.5701], ["C", 0.0018, 0.3394, 0.5707], ["Si", 0.1679, 0.6683, 0.5303], ["Si", 0.3334, 0.0024, 0.5309], ["Si", 0.1664, 0.1685, 0.5306], ["Si", 0.3331, 0.5002, 0.5303], ["Si", 0.5006, 0.8345, 0.5301], ["Si", 0.5009, 0.3353, 0.5303], ["Si", 0.6678, 0.668, 0.5301], ["Si", 0.8343, 0.0001, 0.5308], ["Si", 0.6669, 0.1686, 0.5306], ["Si", 0.8325, 0.4995, 0.531], ["Si", 0.0007, 0.8342, 0.5306], ["Si", 0.0005, 0.3342, 0.5303], ["C", 0.1667, 0.5, 0.517], ["C", 0.3333, 0.8333, 0.517], ["C", 0.1667, 1.0, 0.517], ["C", 0.3333, 0.3333, 0.517], ["C", 0.5, 0.6667, 0.517], ["C", 0.5, 0.1667, 0.517], ["C", 0.6667, 0.5, 0.517], ["C", 0.8333, 0.8333, 0.517], ["C", 0.6667, 1.0, 0.517], ["C", 0.8333, 0.3333, 0.517], ["C", 0.0, 0.6667, 0.517], ["C", 0.0, 0.1667, 0.517], ["Si", 0.1667, 0.5, 0.4767], ["Si", 0.3333, 0.8333, 0.4767], ["Si", 0.1667, 1.0, 0.4767], ["Si", 0.3333, 0.3333, 0.4767], ["Si", 0.5, 0.6667, 0.4767], ["Si", 0.5, 0.1667, 0.4767], ["Si", 0.6667, 0.5, 0.4767], ["Si", 0.8333, 0.8333, 0.4767], ["Si", 0.6667, 1.0, 0.4767], ["Si", 0.8333, 0.3333, 0.4767], ["Si", 0.0, 0.6667, 0.4767], ["Si", 0.0, 0.1667, 0.4767], ["C", 0.1667, 0.6667, 0.4632], ["C", 0.3333, 0.0, 0.4632], ["C", 0.1667, 0.1667, 0.4632], ["C", 0.3333, 0.5, 0.4632], ["C", 0.5, 0.8333, 0.4632], ["C", 0.5, 0.3333, 0.4632], ["C", 0.6667, 0.6667, 0.4632], ["C", 0.8333, 0.0, 0.4632], ["C", 0.6667, 0.1667, 0.4632], ["C", 0.8333, 0.5, 0.4632], ["C", 0.0, 0.8333, 0.4632], ["C", 0.0, 0.3333, 0.4632], ["Si", 0.1667, 0.6667, 0.423], ["Si", 0.3333, 0.0, 0.423], ["Si", 0.1667, 0.1667, 0.423], ["Si", 0.3333, 0.5, 0.423], ["Si", 0.5, 0.8333, 0.423], ["Si", 0.5, 0.3333, 0.423], ["Si", 0.6667, 0.6667, 0.423], ["Si", 0.8333, 0.0, 0.423], ["Si", 0.6667, 0.1667, 0.423], ["Si", 0.8333, 0.5, 0.423], ["Si", 0.0, 0.8333, 0.423], ["Si", 0.0, 0.3333, 0.423], ["C", 1.0, 0.5, 0.4097], ["C", 0.1667, 0.8333, 0.4097], ["C", 0.0, 0.0, 0.4097], ["C", 0.1667, 0.3333, 0.4097], ["C", 0.3333, 0.6667, 0.4097], ["C", 0.3333, 0.1667, 0.4097], ["C", 0.5, 0.5, 0.4097], ["C", 0.6667, 0.8333, 0.4097], ["C", 0.5, 1.0, 0.4097], ["C", 0.6667, 0.3333, 0.4097], ["C", 0.8333, 0.6667, 0.4097], ["C", 0.8333, 0.1667, 0.4097], ["Si", 1.0, 0.5, 0.3694], ["Si", 0.1667, 0.8333, 0.3694], ["Si", 0.0, 0.0, 0.3694], ["Si", 0.1667, 0.3333, 0.3694], ["Si", 0.3333, 0.6667, 0.3694], ["Si", 0.3333, 0.1667, 0.3694], ["Si", 0.5, 0.5, 0.3694], ["Si", 0.6667, 0.8333, 0.3694], ["Si", 0.5, 1.0, 0.3694], ["Si", 0.6667, 0.3333, 0.3694], ["Si", 0.8333, 0.6667, 0.3694], ["Si", 0.8333, 0.1667, 0.3694], ["C", 0.1667, 0.6667, 0.3559], ["C", 0.3333, 0.0, 0.3559], ["C", 0.1667, 0.1667, 0.3559], ["C", 0.3333, 0.5, 0.3559], ["C", 0.5, 0.8333, 0.3559], ["C", 0.5, 0.3333, 0.3559], ["C", 0.6667, 0.6667, 0.3559], ["C", 0.8333, 0.0, 0.3559], ["C", 0.6667, 0.1667, 0.3559], ["C", 0.8333, 0.5, 0.3559], ["C", 0.0, 0.8333, 0.3559], ["C", 0.0, 0.3333, 0.3559], ["H", 0.1667, 0.6667, 0.3331], ["H", 0.3333, 0.0, 0.3331], ["H", 0.1667, 0.1667, 0.3331], ["H", 0.3333, 0.5, 0.3331], ["H", 0.5, 0.8333, 0.3331], ["H", 0.5, 0.3333, 0.3331], ["H", 0.6667, 0.6667, 0.3331], ["H", 0.8333, 0.0, 0.3331], ["H", 0.6667, 0.1667, 0.3331], ["H", 0.8333, 0.5, 0.3331], ["H", 0.0, 0.8333, 0.3331], ["H", 0.0, 0.3333, 0.3331], ["Si", 0.0014, 0.5007, 0.0007], ["Si", 0.1664, 0.832, 0.0011], ["Si", 0.9954, 0.9998, 0.9985], ["Si", 0.1698, 0.3377, 0.9995], ["Si", 0.332, 0.6688, 0.0], ["Si", 0.3356, 0.1665, 0.0007], ["Si", 0.4981, 0.498, 0.9983], ["Si", 0.6661, 0.8305, 0.9987], ["Si", 0.5012, 0.0005, 0.9989], ["Si", 0.6679, 0.3328, 0.0026], ["Si", 0.8336, 0.6661, 0.0001], ["Si", 0.8321, 0.1649, 0.0006], ["C", 0.1668, 0.6671, 0.0147], ["C", 0.3334, 0.9995, 0.0132], ["C", 0.1669, 0.1674, 0.0119], ["C", 0.3349, 0.5025, 0.0125], ["C", 0.5002, 0.8332, 0.0126], ["C", 0.4994, 0.3336, 0.0142], ["C", 0.6644, 0.6632, 0.0127], ["C", 0.8317, 0.9974, 0.0137], ["C", 0.6661, 0.1652, 0.0141], ["C", 0.8347, 0.4997, 0.0138], ["C", 0.0008, 0.8359, 0.0132], ["C", 0.0021, 0.3338, 0.0134], ["Si", 0.1668, 0.6669, 0.0542], ["Si", 0.3335, 0.9999, 0.0537], ["Si", 0.1662, 0.1665, 0.0531], ["Si", 0.3339, 0.5006, 0.0533], ["Si", 0.5003, 0.8335, 0.0531], ["Si", 0.4997, 0.3337, 0.054], ["Si", 0.6659, 0.6659, 0.0531], ["Si", 0.833, 0.999, 0.0535], ["Si", 0.6664, 0.1658, 0.0539], ["Si", 0.8338, 0.5002, 0.0539], ["Si", 1.0, 0.8343, 0.0535], ["Si", 0.0006, 0.3335, 0.0536], ["C", 0.1667, 0.5, 0.067], ["C", 0.3333, 0.8333, 0.067], ["C", 0.1667, 1.0, 0.067], ["C", 0.3333, 0.3333, 0.067], ["C", 0.5, 0.6667, 0.067], ["C", 0.5, 0.1667, 0.067], ["C", 0.6667, 0.5, 0.067], ["C", 0.8333, 0.8333, 0.067], ["C", 0.6667, 1.0, 0.067], ["C", 0.8333, 0.3333, 0.067], ["C", 0.0, 0.6667, 0.067], ["C", 0.0, 0.1667, 0.067], ["Si", 0.1667, 0.5, 0.1073], ["Si", 0.3333, 0.8333, 0.1073], ["Si", 0.1667, 1.0, 0.1073], ["Si", 0.3333, 0.3333, 0.1073], ["Si", 0.5, 0.6667, 0.1073], ["Si", 0.5, 0.1667, 0.1073], ["Si", 0.6667, 0.5, 0.1073], ["Si", 0.8333, 0.8333, 0.1073], ["Si", 0.6667, 1.0, 0.1073], ["Si", 0.8333, 0.3333, 0.1073], ["Si", 0.0, 0.6667, 0.1073], ["Si", 0.0, 0.1667, 0.1073], ["C", 0.1667, 0.6667, 0.1208], ["C", 0.3333, 0.0, 0.1208], ["C", 0.1667, 0.1667, 0.1208], ["C", 0.3333, 0.5, 0.1208], ["C", 0.5, 0.8333, 0.1208], ["C", 0.5, 0.3333, 0.1208], ["C", 0.6667, 0.6667, 0.1208], ["C", 0.8333, 0.0, 0.1208], ["C", 0.6667, 0.1667, 0.1208], ["C", 0.8333, 0.5, 0.1208], ["C", 0.0, 0.8333, 0.1208], ["C", 0.0, 0.3333, 0.1208], ["Si", 0.1667, 0.6667, 0.161], ["Si", 0.3333, 0.0, 0.161], ["Si", 0.1667, 0.1667, 0.161], ["Si", 0.3333, 0.5, 0.161], ["Si", 0.5, 0.8333, 0.161], ["Si", 0.5, 0.3333, 0.161], ["Si", 0.6667, 0.6667, 0.161], ["Si", 0.8333, 0.0, 0.161], ["Si", 0.6667, 0.1667, 0.161], ["Si", 0.8333, 0.5, 0.161], ["Si", 0.0, 0.8333, 0.161], ["Si", 0.0, 0.3333, 0.161], ["C", 1.0, 0.5, 0.1743], ["C", 0.1667, 0.8333, 0.1743], ["C", 0.0, 0.0, 0.1743], ["C", 0.1667, 0.3333, 0.1743], ["C", 0.3333, 0.6667, 0.1743], ["C", 0.3333, 0.1667, 0.1743], ["C", 0.5, 0.5, 0.1743], ["C", 0.6667, 0.8333, 0.1743], ["C", 0.5, 1.0, 0.1743], ["C", 0.6667, 0.3333, 0.1743], ["C", 0.8333, 0.6667, 0.1743], ["C", 0.8333, 0.1667, 0.1743], ["Si", 1.0, 0.5, 0.2146], ["Si", 0.1667, 0.8333, 0.2146], ["Si", 0.0, 0.0, 0.2146], ["Si", 0.1667, 0.3333, 0.2146], ["Si", 0.3333, 0.6667, 0.2146], ["Si", 0.3333, 0.1667, 0.2146], ["Si", 0.5, 0.5, 0.2146], ["Si", 0.6667, 0.8333, 0.2146], ["Si", 0.5, 1.0, 0.2146], ["Si", 0.6667, 0.3333, 0.2146], ["Si", 0.8333, 0.6667, 0.2146], ["Si", 0.8333, 0.1667, 0.2146], ["C", 0.1667, 0.6667, 0.2281], ["C", 0.3333, 0.0, 0.2281], ["C", 0.1667, 0.1667, 0.2281], ["C", 0.3333, 0.5, 0.2281], ["C", 0.5, 0.8333, 0.2281], ["C", 0.5, 0.3333, 0.2281], ["C", 0.6667, 0.6667, 0.2281], ["C", 0.8333, 0.0, 0.2281], ["C", 0.6667, 0.1667, 0.2281], ["C", 0.8333, 0.5, 0.2281], ["C", 0.0, 0.8333, 0.2281], ["C", 0.0, 0.3333, 0.2281], ["H", 0.1667, 0.6667, 0.2509], ["H", 0.3333, 0.0, 0.2509], ["H", 0.1667, 0.1667, 0.2509], ["H", 0.3333, 0.5, 0.2509], ["H", 0.5, 0.8333, 0.2509], ["H", 0.5, 0.3333, 0.2509], ["H", 0.6667, 0.6667, 0.2509], ["H", 0.8333, 0.0, 0.2509], ["H", 0.6667, 0.1667, 0.2509], ["H", 0.8333, 0.5, 0.2509], ["H", 0.0, 0.8333, 0.2509], ["H", 0.0, 0.3333, 0.2509], ["N", 0.0089, 0.2947, 0.7137], ["O", 0.4455, 0.4524, 0.8597], ["O", 0.3611, 0.1741, 0.9645], ["Si", 0.3044, 0.4131, 0.8801], ["Si", 0.162, 0.6561, 0.9505], ["Ga", 0.9815, 0.5473, 0.8961], ["Ga", 0.002, 0.1845, 0.9478], ["O", 0.6352, 0.3549, 0.8685], ["N", 0.6424, 0.7273, 0.7298], ["O", 0.4574, 0.3821, 0.6681], ["Si", 0.4993, 0.9509, 0.7235], ["Ga", 0.0306, 0.8931, 0.8009], ["N", 0.834, 0.4003, 0.7152], ["Ga", 0.369, 0.1379, 0.7359], ["N", 0.5102, 0.7272, 0.6684], ["O", 0.3666, 0.6735, 0.6181], ["O", 0.3845, 0.6454, 0.811], ["Si", 0.5429, 0.1394, 0.641], ["Ga", 0.8137, 0.5283, 0.7361], ["N", 0.3535, 0.5117, 0.7088], ["N", 0.2681, 0.2828, 0.9054], ["O", 0.4445, 0.243, 0.8303], ["N", 0.4821, 0.4646, 0.9616], ["N", 0.697, 0.1904, 0.9068], ["N", 0.0402, 0.0133, 0.6208], ["Si", 0.0631, 0.0393, 0.7483], ["O", 0.5172, 0.0139, 0.6178], ["O", 0.4295, 0.1541, 0.7788], ["O", 0.8678, 0.1823, 0.8637], ["N", 0.2556, 0.7406, 0.8516], ["O", 0.8929, 0.8088, 0.9171], ["O", 0.9816, 0.4683, 0.8587], ["Ga", 0.2357, 0.8061, 0.8879], ["N", 0.6061, 0.3095, 0.6234], ["Ga", 0.7944, 0.7661, 0.7528], ["Ga", 0.7983, 0.2056, 0.7234], ["N", 0.1691, 0.8214, 0.9631], ["O", 0.4917, 0.9561, 0.7586], ["Si", 0.4806, 0.3651, 0.6348], ["Si", 0.4996, 0.0422, 0.7873], ["N", 0.2833, 0.9788, 0.9069], ["N", 0.1884, 0.566, 0.6712], ["Ga", 0.4683, 0.5838, 0.743], ["Si", 0.5136, 0.3292, 0.9527], ["O", 0.8049, 0.7936, 0.6756], ["Ga", 0.0748, 0.3268, 0.7527], ["N", 0.9879, 0.9991, 0.9609], ["O", 0.9156, 0.7242, 0.7208], ["O", 0.1714, 0.3407, 0.9637], ["Ga", 0.0025, 0.8277, 0.9483], ["Si", 0.9406, 0.7694, 0.6876], ["Ga", 0.6726, 0.1286, 0.9447], ["O", 0.1457, 0.2065, 0.7579], ["N", 0.1796, 0.8377, 0.6209], ["O", 0.8758, 0.2479, 0.7639], ["O", 0.6583, 0.8213, 0.6185], ["Si", 0.8334, 0.1834, 0.6516], ["N", 0.7415, 0.962, 0.9048], ["N", 0.9033, 0.0955, 0.669], ["O", 0.3854, 0.7828, 0.7117], ["Si", 0.0012, 0.3278, 0.8499], ["Si", 0.1116, 0.4669, 0.6413], ["O", 0.3531, 0.5473, 0.903], ["O", 0.6657, 0.5125, 0.8231], ["Ga", 0.0074, 0.4596, 0.6945], ["N", 0.5005, 0.0083, 0.9627], ["O", 0.0207, 0.5214, 0.966], ["O", 0.1661, 0.3715, 0.8582], ["Si", 0.3397, 0.2098, 0.8031], ["O", 0.9797, 0.0284, 0.7179], ["Ga", 0.331, 0.4317, 0.9345], ["O", 0.8442, 0.6691, 0.6185], ["Si", 0.3408, 0.5148, 0.7875], ["Si", 0.6721, 0.3327, 0.9007], ["Ga", 0.6679, 0.8373, 0.6971], ["O", 0.5316, 0.3059, 0.9199], ["O", 0.6755, 0.1551, 0.661], ["O", 0.8467, 0.6743, 0.9661], ["O", 0.0315, 0.5287, 0.6183], ["O", 0.0712, 0.9197, 0.6732], ["O", 0.4585, 0.0708, 0.714], ["Si", 0.5131, 0.6843, 0.6342], ["Si", 0.8008, 0.5593, 0.801], ["O", 0.6626, 0.1441, 0.7994], ["Si", 0.5499, 0.3983, 0.8457], ["O", 0.6575, 0.8179, 0.9644], ["O", 0.4215, 0.3184, 0.7237], ["O", 0.0749, 0.0127, 0.8688], ["O", 0.1868, 0.9971, 0.7426], ["Ga", 0.6675, 0.8479, 0.8723], ["N", 0.1539, 0.6502, 0.9154], ["N", 0.5101, 0.5258, 0.6202], ["O", 0.4069, 0.9161, 0.8097], ["O", 0.1831, 0.4791, 0.7754], ["O", 0.1965, 0.2331, 0.6861], ["O", 0.3066, 0.6611, 0.965], ["O", 0.3337, 0.229, 0.6178], ["O", 0.1618, 0.3766, 0.6205], ["O", 0.832, 0.4244, 0.7992], ["Ga", 0.0088, 0.6876, 0.6352], ["O", 0.5451, 0.858, 0.8487], ["O", 0.0188, 0.7184, 0.8752], ["O", 0.3924, 0.0948, 0.6564], ["N", 0.8344, 0.1662, 0.9651], ["O", 0.1884, 0.0666, 0.8082], ["O", 0.9512, 0.3566, 0.6572], ["O", 0.8094, 0.48, 0.9118], ["Ga", 0.2189, 0.1011, 0.894], ["O", 0.6539, 0.3303, 0.9674], ["Si", 0.028, 0.1651, 0.6961], ["Ga", 0.3402, 0.9877, 0.9439], ["Ga", 0.2048, 0.0027, 0.6414], ["Si", 0.3565, 0.6489, 0.689], ["O", 0.9585, 0.2892, 0.8164], ["Ga", 0.9133, 0.9469, 0.65], ["Si", 0.8225, 0.143, 0.8969], ["O", 0.346, 0.3661, 0.7976], ["O", 0.9533, 0.6387, 0.672], ["Si", 0.3994, 0.7853, 0.8301], ["O", 0.9783, 0.2358, 0.9126], ["O", 0.762, 0.7622, 0.86], ["N", 0.6731, 0.009, 0.7135], ["O", 0.835, 0.1665, 0.6176], ["Ga", 0.9326, 0.8335, 0.878], ["Ga", 0.0666, 0.6644, 0.8395], ["N", 0.7561, 0.5847, 0.7678], ["Si", 0.8293, 0.2736, 0.7956], ["Ga", 0.7909, 0.8872, 0.9363], ["N", 0.9358, 0.9251, 0.7716], ["N", 0.9639, 0.7052, 0.813], ["Si", 0.3578, 0.3635, 0.6966]]}, "structure_after_r2scan": {"lattice_angstrom": [[9.228, 5.328, 0.0], [-9.228, 5.328, 0.0], [0.0, 0.0, 46.925]], "sites_fractional": [["Si", 0.0034, 0.5029, 0.5825], ["Si", 0.1702, 0.8371, 0.5847], ["Si", 0.0078, 0.002, 0.5851], ["Si", 0.1664, 0.34, 0.5848], ["Si", 0.3393, 0.6699, 0.5833], ["Si", 0.3333, 0.1794, 0.5833], ["Si", 0.5029, 0.5066, 0.583], ["Si", 0.6689, 0.8344, 0.5836], ["Si", 0.5013, 0.0022, 0.5833], ["Si", 0.6572, 0.3291, 0.5868], ["Si", 0.8361, 0.67, 0.5842], ["Si", 0.8321, 0.1652, 0.5829], ["C", 0.171, 0.6695, 0.5707], ["C", 0.335, 0.0078, 0.5716], ["C", 0.1657, 0.1729, 0.5707], ["C", 0.3334, 0.5015, 0.5701], ["C", 0.5029, 0.8369, 0.5702], ["C", 0.5021, 0.3395, 0.5701], ["C", 0.67, 0.6703, 0.5701], ["C", 0.8365, 0.0, 0.5714], ["C", 0.6672, 0.1697, 0.5709], ["C", 0.8313, 0.4978, 0.5725], ["C", 0.0026, 0.8342, 0.57], ["C", 0.9991, 0.3345, 0.5707], ["Si", 0.1676, 0.6675, 0.5303], ["Si", 0.3331, 0.0015, 0.5308], ["Si", 0.1662, 0.1678, 0.5305], ["Si", 0.3329, 0.4995, 0.5302], ["Si", 0.5006, 0.8338, 0.5302], ["Si", 0.5007, 0.3345, 0.5302], ["Si", 0.6676, 0.6674, 0.5302], ["Si", 0.8339, 0.999, 0.5307], ["Si", 0.6667, 0.1679, 0.5306], ["Si", 0.8321, 0.4987, 0.5311], ["Si", 0.0003, 0.8335, 0.5304], ["Si", 0.9999, 0.3334, 0.5302], ["C", 0.1667, 0.5, 0.517], ["C", 0.3333, 0.8333, 0.517], ["C", 0.1667, 1.0, 0.517], ["C", 0.3333, 0.3333, 0.517], ["C", 0.5, 0.6667, 0.517], ["C", 0.5, 0.1667, 0.517], ["C", 0.6667, 0.5, 0.517], ["C", 0.8333, 0.8333, 0.517], ["C", 0.6667, 1.0, 0.517], ["C", 0.8333, 0.3333, 0.517], ["C", 0.0, 0.6667, 0.517], ["C", 0.0, 0.1667, 0.517], ["Si", 0.1667, 0.5, 0.4767], ["Si", 0.3333, 0.8333, 0.4767], ["Si", 0.1667, 1.0, 0.4767], ["Si", 0.3333, 0.3333, 0.4767], ["Si", 0.5, 0.6667, 0.4767], ["Si", 0.5, 0.1667, 0.4767], ["Si", 0.6667, 0.5, 0.4767], ["Si", 0.8333, 0.8333, 0.4767], ["Si", 0.6667, 1.0, 0.4767], ["Si", 0.8333, 0.3333, 0.4767], ["Si", 0.0, 0.6667, 0.4767], ["Si", 0.0, 0.1667, 0.4767], ["C", 0.1667, 0.6667, 0.4632], ["C", 0.3333, 0.0, 0.4632], ["C", 0.1667, 0.1667, 0.4632], ["C", 0.3333, 0.5, 0.4632], ["C", 0.5, 0.8333, 0.4632], ["C", 0.5, 0.3333, 0.4632], ["C", 0.6667, 0.6667, 0.4632], ["C", 0.8333, 0.0, 0.4632], ["C", 0.6667, 0.1667, 0.4632], ["C", 0.8333, 0.5, 0.4632], ["C", 0.0, 0.8333, 0.4632], ["C", 0.0, 0.3333, 0.4632], ["Si", 0.1667, 0.6667, 0.423], ["Si", 0.3333, 0.0, 0.423], ["Si", 0.1667, 0.1667, 0.423], ["Si", 0.3333, 0.5, 0.423], ["Si", 0.5, 0.8333, 0.423], ["Si", 0.5, 0.3333, 0.423], ["Si", 0.6667, 0.6667, 0.423], ["Si", 0.8333, 0.0, 0.423], ["Si", 0.6667, 0.1667, 0.423], ["Si", 0.8333, 0.5, 0.423], ["Si", 0.0, 0.8333, 0.423], ["Si", 0.0, 0.3333, 0.423], ["C", 1.0, 0.5, 0.4097], ["C", 0.1667, 0.8333, 0.4097], ["C", 0.0, 0.0, 0.4097], ["C", 0.1667, 0.3333, 0.4097], ["C", 0.3333, 0.6667, 0.4097], ["C", 0.3333, 0.1667, 0.4097], ["C", 0.5, 0.5, 0.4097], ["C", 0.6667, 0.8333, 0.4097], ["C", 0.5, 1.0, 0.4097], ["C", 0.6667, 0.3333, 0.4097], ["C", 0.8333, 0.6667, 0.4097], ["C", 0.8333, 0.1667, 0.4097], ["Si", 1.0, 0.5, 0.3694], ["Si", 0.1667, 0.8333, 0.3694], ["Si", 0.0, 0.0, 0.3694], ["Si", 0.1667, 0.3333, 0.3694], ["Si", 0.3333, 0.6667, 0.3694], ["Si", 0.3333, 0.1667, 0.3694], ["Si", 0.5, 0.5, 0.3694], ["Si", 0.6667, 0.8333, 0.3694], ["Si", 0.5, 1.0, 0.3694], ["Si", 0.6667, 0.3333, 0.3694], ["Si", 0.8333, 0.6667, 0.3694], ["Si", 0.8333, 0.1667, 0.3694], ["C", 0.1667, 0.6667, 0.3559], ["C", 0.3333, 0.0, 0.3559], ["C", 0.1667, 0.1667, 0.3559], ["C", 0.3333, 0.5, 0.3559], ["C", 0.5, 0.8333, 0.3559], ["C", 0.5, 0.3333, 0.3559], ["C", 0.6667, 0.6667, 0.3559], ["C", 0.8333, 0.0, 0.3559], ["C", 0.6667, 0.1667, 0.3559], ["C", 0.8333, 0.5, 0.3559], ["C", 0.0, 0.8333, 0.3559], ["C", 0.0, 0.3333, 0.3559], ["H", 0.1667, 0.6667, 0.3331], ["H", 0.3333, 0.0, 0.3331], ["H", 0.1667, 0.1667, 0.3331], ["H", 0.3333, 0.5, 0.3331], ["H", 0.5, 0.8333, 0.3331], ["H", 0.5, 0.3333, 0.3331], ["H", 0.6667, 0.6667, 0.3331], ["H", 0.8333, 0.0, 0.3331], ["H", 0.6667, 0.1667, 0.3331], ["H", 0.8333, 0.5, 0.3331], ["H", 0.0, 0.8333, 0.3331], ["H", 0.0, 0.3333, 0.3331], ["Si", 0.9989, 0.4974, 0.0011], ["Si", 0.1645, 0.8285, 0.0011], ["Si", 0.9927, 0.9959, 0.9986], ["Si", 0.1671, 0.334, 0.9994], ["Si", 0.3298, 0.6652, 0.0], ["Si", 0.3328, 0.1625, 0.0007], ["Si", 0.4959, 0.4943, 0.998], ["Si", 0.6637, 0.8276, 0.9988], ["Si", 0.499, 0.9972, 0.9991], ["Si", 0.6657, 0.3299, 0.0024], ["Si", 0.8311, 0.6629, 0.0002], ["Si", 0.831, 0.163, 0.0009], ["C", 0.1651, 0.6643, 0.0146], ["C", 0.3313, 0.9964, 0.0133], ["C", 0.1649, 0.1644, 0.0117], ["C", 0.333, 0.4993, 0.0122], ["C", 0.498, 0.8302, 0.0126], ["C", 0.4976, 0.3306, 0.0139], ["C", 0.6625, 0.6606, 0.0126], ["C", 0.8297, 0.9951, 0.0137], ["C", 0.6644, 0.1632, 0.0141], ["C", 0.8322, 0.4968, 0.0138], ["C", 0.999, 0.8326, 0.0132], ["C", 0.0008, 0.3315, 0.0135], ["Si", 0.1666, 0.6665, 0.0542], ["Si", 0.333, 0.9992, 0.0536], ["Si", 0.1659, 0.1659, 0.0531], ["Si", 0.3336, 0.5001, 0.0532], ["Si", 0.4998, 0.8328, 0.0531], ["Si", 0.4995, 0.3333, 0.0539], ["Si", 0.6653, 0.6652, 0.053], ["Si", 0.8326, 0.9985, 0.0535], ["Si", 0.6661, 0.1655, 0.0539], ["Si", 0.8332, 0.4995, 0.0539], ["Si", 0.9998, 0.8337, 0.0535], ["Si", 0.0005, 0.3331, 0.0536], ["C", 0.1667, 0.5, 0.067], ["C", 0.3333, 0.8333, 0.067], ["C", 0.1667, 1.0, 0.067], ["C", 0.3333, 0.3333, 0.067], ["C", 0.5, 0.6667, 0.067], ["C", 0.5, 0.1667, 0.067], ["C", 0.6667, 0.5, 0.067], ["C", 0.8333, 0.8333, 0.067], ["C", 0.6667, 1.0, 0.067], ["C", 0.8333, 0.3333, 0.067], ["C", 0.0, 0.6667, 0.067], ["C", 0.0, 0.1667, 0.067], ["Si", 0.1667, 0.5, 0.1073], ["Si", 0.3333, 0.8333, 0.1073], ["Si", 0.1667, 1.0, 0.1073], ["Si", 0.3333, 0.3333, 0.1073], ["Si", 0.5, 0.6667, 0.1073], ["Si", 0.5, 0.1667, 0.1073], ["Si", 0.6667, 0.5, 0.1073], ["Si", 0.8333, 0.8333, 0.1073], ["Si", 0.6667, 1.0, 0.1073], ["Si", 0.8333, 0.3333, 0.1073], ["Si", 0.0, 0.6667, 0.1073], ["Si", 0.0, 0.1667, 0.1073], ["C", 0.1667, 0.6667, 0.1208], ["C", 0.3333, 0.0, 0.1208], ["C", 0.1667, 0.1667, 0.1208], ["C", 0.3333, 0.5, 0.1208], ["C", 0.5, 0.8333, 0.1208], ["C", 0.5, 0.3333, 0.1208], ["C", 0.6667, 0.6667, 0.1208], ["C", 0.8333, 0.0, 0.1208], ["C", 0.6667, 0.1667, 0.1208], ["C", 0.8333, 0.5, 0.1208], ["C", 0.0, 0.8333, 0.1208], ["C", 0.0, 0.3333, 0.1208], ["Si", 0.1667, 0.6667, 0.161], ["Si", 0.3333, 0.0, 0.161], ["Si", 0.1667, 0.1667, 0.161], ["Si", 0.3333, 0.5, 0.161], ["Si", 0.5, 0.8333, 0.161], ["Si", 0.5, 0.3333, 0.161], ["Si", 0.6667, 0.6667, 0.161], ["Si", 0.8333, 0.0, 0.161], ["Si", 0.6667, 0.1667, 0.161], ["Si", 0.8333, 0.5, 0.161], ["Si", 0.0, 0.8333, 0.161], ["Si", 0.0, 0.3333, 0.161], ["C", 1.0, 0.5, 0.1743], ["C", 0.1667, 0.8333, 0.1743], ["C", 0.0, 0.0, 0.1743], ["C", 0.1667, 0.3333, 0.1743], ["C", 0.3333, 0.6667, 0.1743], ["C", 0.3333, 0.1667, 0.1743], ["C", 0.5, 0.5, 0.1743], ["C", 0.6667, 0.8333, 0.1743], ["C", 0.5, 1.0, 0.1743], ["C", 0.6667, 0.3333, 0.1743], ["C", 0.8333, 0.6667, 0.1743], ["C", 0.8333, 0.1667, 0.1743], ["Si", 1.0, 0.5, 0.2146], ["Si", 0.1667, 0.8333, 0.2146], ["Si", 0.0, 0.0, 0.2146], ["Si", 0.1667, 0.3333, 0.2146], ["Si", 0.3333, 0.6667, 0.2146], ["Si", 0.3333, 0.1667, 0.2146], ["Si", 0.5, 0.5, 0.2146], ["Si", 0.6667, 0.8333, 0.2146], ["Si", 0.5, 1.0, 0.2146], ["Si", 0.6667, 0.3333, 0.2146], ["Si", 0.8333, 0.6667, 0.2146], ["Si", 0.8333, 0.1667, 0.2146], ["C", 0.1667, 0.6667, 0.2281], ["C", 0.3333, 0.0, 0.2281], ["C", 0.1667, 0.1667, 0.2281], ["C", 0.3333, 0.5, 0.2281], ["C", 0.5, 0.8333, 0.2281], ["C", 0.5, 0.3333, 0.2281], ["C", 0.6667, 0.6667, 0.2281], ["C", 0.8333, 0.0, 0.2281], ["C", 0.6667, 0.1667, 0.2281], ["C", 0.8333, 0.5, 0.2281], ["C", 0.0, 0.8333, 0.2281], ["C", 0.0, 0.3333, 0.2281], ["H", 0.1667, 0.6667, 0.2509], ["H", 0.3333, 0.0, 0.2509], ["H", 0.1667, 0.1667, 0.2509], ["H", 0.3333, 0.5, 0.2509], ["H", 0.5, 0.8333, 0.2509], ["H", 0.5, 0.3333, 0.2509], ["H", 0.6667, 0.6667, 0.2509], ["H", 0.8333, 0.0, 0.2509], ["H", 0.6667, 0.1667, 0.2509], ["H", 0.8333, 0.5, 0.2509], ["H", 0.0, 0.8333, 0.2509], ["H", 0.0, 0.3333, 0.2509], ["N", 0.9966, 0.2641, 0.7135], ["O", 0.4282, 0.4198, 0.859], ["O", 0.3561, 0.1664, 0.9644], ["Si", 0.2898, 0.3895, 0.8795], ["Si", 0.1566, 0.6483, 0.9506], ["Ga", 0.9718, 0.531, 0.8966], ["Ga", 0.9963, 0.1739, 0.9479], ["O", 0.6209, 0.3283, 0.8678], ["N", 0.6269, 0.7176, 0.7307], ["O", 0.4497, 0.3655, 0.668], ["Si", 0.4857, 0.9195, 0.7236], ["Ga", 0.0154, 0.8588, 0.7999], ["N", 0.8211, 0.3714, 0.7146], ["Ga", 0.3552, 0.1066, 0.7353], ["N", 0.4995, 0.7055, 0.6682], ["O", 0.3657, 0.6673, 0.6179], ["O", 0.3658, 0.6098, 0.8113], ["Si", 0.5373, 0.1282, 0.6412], ["Ga", 0.7999, 0.4986, 0.7356], ["N", 0.3462, 0.4866, 0.7085], ["N", 0.2546, 0.2616, 0.9057], ["O", 0.429, 0.2104, 0.8299], ["N", 0.4767, 0.4557, 0.9611], ["N", 0.6936, 0.1789, 0.9074], ["N", 0.0361, 0.0041, 0.6209], ["Si", 0.0508, 0.0053, 0.7469], ["O", 0.5108, 0.0042, 0.6178], ["O", 0.4152, 0.1204, 0.7781], ["O", 0.8526, 0.1572, 0.8633], ["N", 0.2415, 0.7127, 0.8513], ["O", 0.8911, 0.801, 0.9168], ["O", 0.9656, 0.4433, 0.8592], ["Ga", 0.227, 0.7864, 0.8872], ["N", 0.6013, 0.2982, 0.6236], ["Ga", 0.7808, 0.7378, 0.7521], ["Ga", 0.7888, 0.1791, 0.7238], ["N", 0.1656, 0.8152, 0.9628], ["O", 0.4861, 0.9274, 0.7584], ["Si", 0.4766, 0.3543, 0.6346], ["Si", 0.4856, 0.0095, 0.7872], ["N", 0.285, 0.9644, 0.9057], ["N", 0.1783, 0.5432, 0.6715], ["Ga", 0.4522, 0.5607, 0.7437], ["Si", 0.5066, 0.319, 0.9525], ["O", 0.7889, 0.7651, 0.6744], ["Ga", 0.0605, 0.2895, 0.7527], ["N", 0.9823, 0.9912, 0.9608], ["O", 0.8916, 0.6947, 0.7197], ["O", 0.166, 0.3334, 0.9633], ["Ga", 0.9988, 0.8221, 0.9486], ["Si", 0.9261, 0.7444, 0.6867], ["Ga", 0.6726, 0.1331, 0.9463], ["O", 0.1365, 0.1727, 0.7564], ["N", 0.1726, 0.8313, 0.6209], ["O", 0.8597, 0.2096, 0.7638], ["O", 0.6575, 0.8132, 0.6192], ["Si", 0.8236, 0.1623, 0.6512], ["N", 0.7278, 0.9406, 0.9039], ["N", 0.8889, 0.0678, 0.6681], ["O", 0.3719, 0.7532, 0.7122], ["Si", 0.9853, 0.3038, 0.8498], ["Si", 0.1011, 0.4486, 0.6412], ["O", 0.3424, 0.5262, 0.9017], ["O", 0.6484, 0.481, 0.822], ["Ga", 0.998, 0.4317, 0.6949], ["N", 0.499, 0.0052, 0.9628], ["O", 0.0161, 0.5155, 0.9663], ["O", 0.1505, 0.3463, 0.8579], ["Si", 0.3246, 0.1759, 0.8025], ["O", 0.9662, 0.9976, 0.7166], ["Ga", 0.323, 0.4197, 0.9347], ["O", 0.8443, 0.6699, 0.6188], ["Si", 0.3246, 0.4812, 0.7875], ["Si", 0.661, 0.3159, 0.9002], ["Ga", 0.658, 0.8101, 0.6952], ["O", 0.521, 0.2889, 0.9196], ["O", 0.6675, 0.137, 0.6613], ["O", 0.8427, 0.6699, 0.9661], ["O", 0.0267, 0.5178, 0.6188], ["O", 0.0548, 0.8947, 0.6719], ["O", 0.4502, 0.0423, 0.7139], ["Si", 0.5082, 0.6718, 0.6337], ["Si", 0.7829, 0.527, 0.7997], ["O", 0.6472, 0.11, 0.8], ["Si", 0.5335, 0.3674, 0.8448], ["O", 0.6541, 0.8148, 0.9645], ["O", 0.4093, 0.2865, 0.7228], ["O", 0.0682, 0.996, 0.8684], ["O", 0.1731, 0.9615, 0.7404], ["Ga", 0.6584, 0.8267, 0.8712], ["N", 0.1448, 0.635, 0.9156], ["N", 0.5061, 0.5153, 0.6202], ["O", 0.3885, 0.8796, 0.8084], ["O", 0.1661, 0.4425, 0.7753], ["O", 0.1855, 0.2061, 0.6853], ["O", 0.3026, 0.6564, 0.965], ["O", 0.3294, 0.2188, 0.6178], ["O", 0.1568, 0.3654, 0.6202], ["O", 0.8083, 0.3891, 0.7959], ["Ga", 0.0053, 0.6765, 0.6353], ["O", 0.5316, 0.8275, 0.8474], ["O", 0.0107, 0.7004, 0.8747], ["O", 0.3864, 0.0827, 0.6568], ["N", 0.8351, 0.1669, 0.9653], ["O", 0.1751, 0.0306, 0.8075], ["O", 0.9432, 0.3344, 0.6572], ["O", 0.7962, 0.4661, 0.9106], ["Ga", 0.2117, 0.0798, 0.8937], ["O", 0.6493, 0.3228, 0.967], ["Si", 0.0157, 0.1358, 0.6952], ["Ga", 0.3384, 0.9757, 0.9432], ["Ga", 0.1997, 0.9959, 0.6418], ["Si", 0.3458, 0.6231, 0.6888], ["O", 0.9435, 0.2661, 0.8163], ["Ga", 0.8949, 0.9171, 0.6478], ["Si", 0.8104, 0.1215, 0.8967], ["O", 0.3305, 0.332, 0.797], ["O", 0.9441, 0.6166, 0.6715], ["Si", 0.3831, 0.7528, 0.8298], ["O", 0.9685, 0.2135, 0.9119], ["O", 0.7566, 0.7445, 0.8589], ["N", 0.6616, 0.9789, 0.713], ["O", 0.8277, 0.1529, 0.6173], ["Ga", 0.9256, 0.8163, 0.8775], ["Ga", 0.0513, 0.6365, 0.8394], ["N", 0.736, 0.554, 0.7665], ["Si", 0.8124, 0.2411, 0.7951], ["Ga", 0.7836, 0.8736, 0.9359], ["N", 0.9245, 0.8948, 0.7706], ["N", 0.9472, 0.6701, 0.8117], ["Si", 0.3471, 0.3359, 0.6963]]}, "definitions": "The barrier for holes is the channel's valence edge less the insulator's, and that for electrons is the insulator's conduction edge less the channel's. By our own rule, the glass's valence edge passes over one filled level for every 20 anions, which in oxides usually puts it 0.2 to 0.7 eV under the highest, and with nitrogen can put it further. Its conduction edge passes over up to as many empty levels that are spread over fewer than ten atoms.", "run_times": ["r²SCAN and HSE06 on the channel's crystal (8 atoms): 8 s on 16 vCPUs (Intel Xeon).", "melt, quench and vibrations of the glass with PET-MAD, 6 runs (126 atoms): 2,041 to 3,072 s each on 4 vCPUs (AMD EPYC).", "r²SCAN relaxation of the glass in the DFT code, 6 runs (126 atoms): 145 to 223 s each on 16 vCPUs (AMD EPYC).", "levels of the glass in the DFT code, once with HSE06 and twice with dielectric-dependent PBE0, 6 runs (126 atoms): 369 to 1,123 s each on 16 vCPUs (AMD EPYC, Intel Xeon).", "melt and quench of the insulator on the channel with PET-MAD, 10 runs (299 atoms): 1,164 to 3,188 s each on 16 vCPUs (AMD EPYC).", "r²SCAN relaxation of the stack in the DFT code, 10 runs (395 atoms): 195 to 670 s each on 16 vCPUs (AMD EPYC, Intel Xeon)."]}